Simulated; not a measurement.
{"material": "amorphous Si₀.₈B₀.₂O₁.₉ on Si", "family": "amorphous insulators on silicon, germanium and other cubic channels", "design": {"channel": "Si", "host": "Si", "guest": "B", "share": 0.2, "nitrogen": 0}, "what": "one periodic stack of amorphous Si₀.₈B₀.₂O₁.₉ and Si(001), with two interfaces", "formula": "B8O92Si120", "method": "A stack is periodic, with two abrupt interfaces on Si(001), and has no native oxide, interlayer, hydrogen or fixed charge. The insulator has just enough extra anions to take the electrons of the faces' cut bonds. The insulator was melted and quenched between the faces by the learned potential PET-MAD, with every mass set to 25 u, under restraints that keep the channel whole, its back bonds free of anions, the anions apart and the film unpolarised. Then r²SCAN relaxed it for up to about eight steps at one k-point, with the channel's inner planes held, and lined up the two sides by the potentials at their atoms. The insulator's edges are medians over 6 cells of the glass alone, which PET-MAD quenched and r²SCAN relaxed. They are from PBE0 with 1/ε∞ of exact exchange, in one snapshot of PET-MAD's zero-point and 300 K vibrations. The channel's edges are HSE06's at r²SCAN's lattice, with the valence edge raised as spin–orbit coupling raises r²SCAN's. The code is our DFT code, but for the channel's lattice and spin–orbit shift and the glass's ε∞, which are VASP's.", "check_against_measurements": {"summary": "This method failed its check, against internal photoemission from one group on 12 channels and photoemission from seven groups on silicon. Between channels, a change in the insulator's conduction edge over the channel's valence edge was 0.68 eV off (root mean square), where 0.5 was allowed and predicting no change gives 0.70. A change of insulator was 0.69 eV off for electrons, against 0.64, and 0.87 for holes, against 0.92. Without silica, both were about twice as far off as predicting no change. Against internal photoemission, the conduction edges of insulators other than silica lay 0.5 eV too low on silicon, on average, and 0.5 eV too high on germanium. Barriers for holes were 0.7 eV too high on average, and Al₂O₃'s and HfO₂'s on silicon 0.9 to 2.3 eV too high. Nine of the alloy channels weren't compared, SiGe among them. The channel's gap, which the barrier for electrons subtracts, is unchecked, as are the density, the permittivity and the bonds.", "properties": {}}, "caveats": ["The potential feels no long-range field, and it sets where the ions near the interface end up, and so the interface's dipole. Melting eight pairs again in r²SCAN moved their mean barriers by up to 0.7 eV, and the standard errors leave that out.", "A stack has a gap if r²SCAN gives it over 0.3 eV at its one k-point. The others are averaged in, and the mean is unsound if they are the majority.", "By our own rule, a cell is partly crystallised if its cations' strongest Bragg peak is over half a perfect crystal's. Glassy ones have 0.15 to 0.4 of it, and some lie between.", "The hybrid's gaps of these glasses can miss those of real films by about 2 eV either way. Silica's is 9.9 eV against a measured 8.9 (Afanas'ev and Stesmans, 2000)."], "against_photoemission": "This very pair wasn't compared. In the check's SiO₂ on Si, the insulator's conduction edge over the channel's valence edge is 0.11 eV below the median of 3 series of measurements (whose values span 0.2 eV), and the barrier for holes is 1.13 eV above the median of 5 series of measurements (whose values span 0.5 eV). This design may miss by another amount.", "this_stack": {"electron_barrier_ev": 2.387, "hole_barrier_ev": 6.613, "r2scan_gap_at_one_k_point_ev": 0.596}, "mean_of_all_stacks": {"electron_barrier_ev": 3.015, "hole_barrier_ev": 5.987, "percent_with_a_gap": 100.0}, "partly_crystallised": false, "strongest_bragg_peak_of_the_cations": 0.214, "mean_atom_of_the_channel_faces": {"bonds_to_insulator_anions": 2.062, "bonds_to_insulator_cations": 0.0, "bonds_along_the_face": 0.0, "share_with_under_four_bonds": 0.062}, "largest_force_left_ev_angstrom": 0.107, "quench_ps": 13.8, "structure_from_learned_potential": {"lattice_angstrom": [[10.88, 0.0, 0.0], [0.0, 10.88, 0.0], [0.0, 0.0, 30.142]], "sites_fractional": [["Si", 0.0442, 0.0204, 0.4472], ["Si", 0.2562, 0.2439, 0.4513], ["Si", 0.0214, 0.5298, 0.4346], ["Si", 0.2178, 0.734, 0.4527], ["Si", 0.5246, 0.0394, 0.4457], ["Si", 0.7441, 0.2301, 0.453], ["Si", 0.4767, 0.458, 0.4491], ["Si", 0.7199, 0.7645, 0.4586], ["Si", 0.1287, 0.3689, 0.4051], ["Si", 0.3765, 0.1315, 0.4022], ["Si", 0.1297, 0.8715, 0.4016], ["Si", 0.3801, 0.6288, 0.4132], ["Si", 0.6332, 0.37, 0.4064], ["Si", 0.8819, 0.1197, 0.4084], ["Si", 0.6322, 0.891, 0.4039], ["Si", 0.8492, 0.6325, 0.4104], ["Si", 0.9974, 0.2495, 0.3614], ["Si", 0.2548, 0.9995, 0.3593], ["Si", 0.9924, 0.7472, 0.3621], ["Si", 0.2546, 0.5066, 0.3629], ["Si", 0.5049, 0.2533, 0.3594], ["Si", 0.7589, 0.0057, 0.3595], ["Si", 0.5011, 0.7533, 0.364], ["Si", 0.7485, 0.4998, 0.3612], ["Si", 0.125, 0.125, 0.3158], ["Si", 0.375, 0.375, 0.3158], ["Si", 0.125, 0.625, 0.3158], ["Si", 0.375, 0.875, 0.3158], ["Si", 0.625, 0.125, 0.3158], ["Si", 0.875, 0.375, 0.3158], ["Si", 0.625, 0.625, 0.3158], ["Si", 0.875, 0.875, 0.3158], ["Si", 0.0, 0.0, 0.2707], ["Si", 0.25, 0.25, 0.2707], ["Si", 0.0, 0.5, 0.2707], ["Si", 0.25, 0.75, 0.2707], ["Si", 0.5, 0.0, 0.2707], ["Si", 0.75, 0.25, 0.2707], ["Si", 0.5, 0.5, 0.2707], ["Si", 0.75, 0.75, 0.2707], ["Si", 0.125, 0.375, 0.2256], ["Si", 0.375, 0.125, 0.2256], ["Si", 0.125, 0.875, 0.2256], ["Si", 0.375, 0.625, 0.2256], ["Si", 0.625, 0.375, 0.2256], ["Si", 0.875, 0.125, 0.2256], ["Si", 0.625, 0.875, 0.2256], ["Si", 0.875, 0.625, 0.2256], ["Si", 0.0, 0.25, 0.1805], ["Si", 0.25, 0.0, 0.1805], ["Si", 0.0, 0.75, 0.1805], ["Si", 0.25, 0.5, 0.1805], ["Si", 0.5, 0.25, 0.1805], ["Si", 0.75, 0.0, 0.1805], ["Si", 0.5, 0.75, 0.1805], ["Si", 0.75, 0.5, 0.1805], ["Si", 0.125, 0.125, 0.1354], ["Si", 0.375, 0.375, 0.1354], ["Si", 0.125, 0.625, 0.1354], ["Si", 0.375, 0.875, 0.1354], ["Si", 0.625, 0.125, 0.1354], ["Si", 0.875, 0.375, 0.1354], ["Si", 0.625, 0.625, 0.1354], ["Si", 0.875, 0.875, 0.1354], ["Si", 0.0, 0.0027, 0.0927], ["Si", 0.2547, 0.2484, 0.091], ["Si", 0.0032, 0.503, 0.0898], ["Si", 0.2571, 0.7398, 0.0901], ["Si", 0.4993, 0.0047, 0.0892], ["Si", 0.7498, 0.2493, 0.0891], ["Si", 0.5028, 0.4987, 0.0867], ["Si", 0.7494, 0.7486, 0.0875], ["Si", 0.1428, 0.3853, 0.0475], ["Si", 0.3824, 0.137, 0.0435], ["Si", 0.1318, 0.8771, 0.0532], ["Si", 0.3765, 0.6205, 0.0377], ["Si", 0.6253, 0.3675, 0.0411], ["Si", 0.8876, 0.1312, 0.0453], ["Si", 0.6243, 0.8821, 0.0429], ["Si", 0.8831, 0.6253, 0.0417], ["Si", 0.0082, 0.2767, 0.0049], ["Si", 0.2603, 0.9875, 0.0069], ["Si", 0.997, 0.7831, 0.0053], ["Si", 0.2725, 0.4694, 0.9896], ["Si", 0.4899, 0.2679, 0.9807], ["Si", 0.783, 0.9855, 0.0028], ["Si", 0.4704, 0.7845, 0.9987], ["Si", 0.7862, 0.4683, 0.9997], ["O", 0.0203, 0.4345, 0.6935], ["O", 0.4469, 0.1418, 0.9522], ["B", 0.1908, 0.5846, 0.618], ["O", 0.3365, 0.0415, 0.8055], ["Si", 0.9141, 0.2899, 0.5393], ["Si", 0.8969, 0.1782, 0.8763], ["O", 0.6834, 0.4693, 0.7996], ["O", 0.9397, 0.2482, 0.8307], ["O", 0.7989, 0.6343, 0.7752], ["O", 0.2425, 0.4748, 0.6301], ["Si", 0.7454, 0.3621, 0.6096], ["Si", 0.7789, 0.9533, 0.9041], ["O", 0.5185, 0.0115, 0.7099], ["Si", 0.1377, 0.1348, 0.9302], ["Si", 0.1173, 0.3888, 0.7304], ["O", 0.544, 0.1479, 0.7755], ["Si", 0.8844, 0.4841, 0.683], ["O", 0.8792, 0.8725, 0.9984], ["O", 0.8207, 0.281, 0.9044], ["Si", 0.3245, 0.4261, 0.671], ["O", 0.3391, 0.2773, 0.6721], ["O", 0.8147, 0.7942, 0.5], ["Si", 0.2785, 0.308, 0.5505], ["O", 0.6466, 0.8945, 0.8948], ["Si", 0.4936, 0.805, 0.8103], ["O", 0.1422, 0.1304, 0.4509], ["O", 0.5758, 0.7297, 0.7764], ["O", 0.6275, 0.138, 0.4655], ["O", 0.5629, 0.346, 0.7287], ["Si", 0.5101, 0.6145, 0.6791], ["Si", 0.7582, 0.8454, 0.5474], ["O", 0.2587, 0.1475, 0.8981], ["O", 0.4647, 0.813, 0.5597], ["O", 0.4614, 0.4809, 0.6638], ["O", 0.7975, 0.3923, 0.7141], ["O", 0.0863, 0.7965, 0.8651], ["O", 0.6512, 0.4179, 0.574], ["Si", 0.8924, 0.7783, 0.6991], ["B", 0.1395, 0.7026, 0.8408], ["O", 0.1952, 0.5065, 0.9442], ["O", 0.7505, 0.8039, 0.7156], ["O", 0.942, 0.8462, 0.6544], ["B", 0.587, 0.0953, 0.7316], ["O", 0.2335, 0.6953, 0.6351], ["Si", 0.4789, 0.0641, 0.8178], ["O", 0.4814, 0.5824, 0.569], ["O", 0.196, 0.0112, 0.5468], ["O", 0.1805, 0.7753, 0.7135], ["O", 0.1655, 0.9316, 0.7799], ["O", 0.6517, 0.9411, 0.5319], ["O", 0.3806, 0.3726, 0.9738], ["O", 0.5116, 0.7534, 0.9472], ["O", 0.417, 0.3479, 0.5642], ["O", 0.5832, 0.7511, 0.4846], ["O", 0.195, 0.4294, 0.5422], ["Si", 0.5293, 0.8676, 0.5156], ["Si", 0.4869, 0.298, 0.7704], ["B", 0.0879, 0.4758, 0.5589], ["O", 0.8095, 0.0588, 0.8671], ["O", 0.826, 0.2831, 0.4952], ["O", 0.8994, 0.3714, 0.9905], ["Si", 0.5204, 0.4488, 0.5516], ["O", 0.6402, 0.4228, 0.8746], ["B", 0.284, 0.9325, 0.7932], ["O", 0.8919, 0.4899, 0.8238], ["O", 0.8301, 0.2661, 0.5828], ["O", 0.4101, 0.9457, 0.9011], ["O", 0.0399, 0.0422, 0.6113], ["O", 0.361, 0.3671, 0.4482], ["O", 0.847, 0.9198, 0.5796], ["Si", 0.1178, 0.5291, 0.899], ["O", 0.0779, 0.4053, 0.872], ["O", 0.3045, 0.0627, 0.7087], ["Si", 0.3979, 0.0956, 0.9053], ["O", 0.0967, 0.2486, 0.9615], ["O", 0.0607, 0.8283, 0.5717], ["O", 0.2136, 0.2207, 0.5882], ["O", 0.5042, 0.3652, 0.8166], ["O", 0.3605, 0.8845, 0.9906], ["B", 0.7938, 0.5307, 0.8007], ["O", 0.4881, 0.7483, 0.8596], ["Si", 0.1276, 0.8892, 0.5285], ["O", 0.8935, 0.6305, 0.6903], ["Si", 0.6851, 0.3005, 0.7021], ["O", 0.1273, 0.6983, 0.7956], ["O", 0.6898, 0.73, 0.5721], ["O", 0.7432, 0.4893, 0.9478], ["Si", 0.2917, 0.7578, 0.6801], ["O", 0.4841, 0.1418, 0.8627], ["O", 0.0173, 0.1155, 0.8993], ["B", 0.3967, 0.9857, 0.6965], ["O", 0.977, 0.4275, 0.5439], ["O", 0.5381, 0.4624, 0.4985], ["O", 0.4524, 0.9624, 0.4855], ["O", 0.669, 0.2953, 0.6491], ["O", 0.2782, 0.2307, 0.5053], ["O", 0.1131, 0.6238, 0.4596], ["Si", 0.1167, 0.1157, 0.5727], ["O", 0.2216, 0.7977, 0.5023], ["Si", 0.1091, 0.8055, 0.7589], ["Si", 0.975, 0.9069, 0.6066], ["O", 0.9706, 0.8229, 0.7418], ["O", 0.0247, 0.9414, 0.4933], ["O", 0.6054, 0.2926, 0.946], ["O", 0.3938, 0.6735, 0.7045], ["O", 0.0952, 0.5743, 0.5879], ["O", 0.3679, 0.8862, 0.6715], ["O", 0.5411, 0.706, 0.6385], ["O", 0.3485, 0.2635, 0.7593], ["O", 0.2464, 0.4585, 0.7165], ["Si", 0.2812, 0.2069, 0.715], ["O", 0.3545, 0.8267, 0.7914], ["O", 0.0179, 0.1837, 0.5396], ["O", 0.1388, 0.2416, 0.7209], ["O", 0.0783, 0.4039, 0.7815], ["O", 0.8762, 0.8401, 0.9028], ["O", 0.8344, 0.4638, 0.6328], ["Si", 0.6894, 0.6933, 0.745], ["O", 0.7664, 0.0266, 0.9509], ["O", 0.9914, 0.6096, 0.9061], ["O", 0.6303, 0.5975, 0.7095], ["O", 0.1974, 0.6083, 0.8626], ["O", 0.5574, 0.9413, 0.8126], ["O", 0.1751, 0.024, 0.9634], ["B", 0.6122, 0.4194, 0.8317], ["Si", 0.9985, 0.3856, 0.8267], ["Si", 0.5457, 0.7072, 0.5853], ["O", 0.0623, 0.78, 0.9562], ["Si", 0.5133, 0.8359, 0.903], ["O", 0.6885, 0.1527, 0.7165], ["Si", 0.0004, 0.7604, 0.9079], ["Si", 0.7057, 0.3689, 0.9186]]}, "structure_after_r2scan": {"lattice_angstrom": [[10.88, 0.0, 0.0], [0.0, 10.88, 0.0], [0.0, 0.0, 30.142]], "sites_fractional": [["Si", 0.0387, 0.0193, 0.4468], ["Si", 0.2501, 0.2426, 0.452], ["Si", 0.0188, 0.532, 0.4345], ["Si", 0.2135, 0.7328, 0.4527], ["Si", 0.5215, 0.0379, 0.4458], ["Si", 0.7363, 0.2282, 0.4526], ["Si", 0.4697, 0.4568, 0.4497], ["Si", 0.7171, 0.7607, 0.4586], ["Si", 0.1246, 0.371, 0.4048], ["Si", 0.3721, 0.1302, 0.4033], ["Si", 0.1262, 0.8709, 0.4019], ["Si", 0.3773, 0.6287, 0.4139], ["Si", 0.6268, 0.3694, 0.4069], ["Si", 0.877, 0.1197, 0.4089], ["Si", 0.6317, 0.8906, 0.4049], ["Si", 0.8433, 0.6282, 0.4108], ["Si", 0.9955, 0.2484, 0.3613], ["Si", 0.2529, 0.9981, 0.3594], ["Si", 0.9903, 0.7454, 0.3623], ["Si", 0.2539, 0.506, 0.3626], ["Si", 0.5016, 0.2501, 0.3597], ["Si", 0.7571, 0.0047, 0.3595], ["Si", 0.5006, 0.752, 0.3642], ["Si", 0.745, 0.4961, 0.3609], ["Si", 0.125, 0.125, 0.3158], ["Si", 0.375, 0.375, 0.3158], ["Si", 0.125, 0.625, 0.3158], ["Si", 0.375, 0.875, 0.3158], ["Si", 0.625, 0.125, 0.3158], ["Si", 0.875, 0.375, 0.3158], ["Si", 0.625, 0.625, 0.3158], ["Si", 0.875, 0.875, 0.3158], ["Si", 0.0, 0.0, 0.2707], ["Si", 0.25, 0.25, 0.2707], ["Si", 0.0, 0.5, 0.2707], ["Si", 0.25, 0.75, 0.2707], ["Si", 0.5, 0.0, 0.2707], ["Si", 0.75, 0.25, 0.2707], ["Si", 0.5, 0.5, 0.2707], ["Si", 0.75, 0.75, 0.2707], ["Si", 0.125, 0.375, 0.2256], ["Si", 0.375, 0.125, 0.2256], ["Si", 0.125, 0.875, 0.2256], ["Si", 0.375, 0.625, 0.2256], ["Si", 0.625, 0.375, 0.2256], ["Si", 0.875, 0.125, 0.2256], ["Si", 0.625, 0.875, 0.2256], ["Si", 0.875, 0.625, 0.2256], ["Si", 0.0, 0.25, 0.1805], ["Si", 0.25, 0.0, 0.1805], ["Si", 0.0, 0.75, 0.1805], ["Si", 0.25, 0.5, 0.1805], ["Si", 0.5, 0.25, 0.1805], ["Si", 0.75, 0.0, 0.1805], ["Si", 0.5, 0.75, 0.1805], ["Si", 0.75, 0.5, 0.1805], ["Si", 0.125, 0.125, 0.1354], ["Si", 0.375, 0.375, 0.1354], ["Si", 0.125, 0.625, 0.1354], ["Si", 0.375, 0.875, 0.1354], ["Si", 0.625, 0.125, 0.1354], ["Si", 0.875, 0.375, 0.1354], ["Si", 0.625, 0.625, 0.1354], ["Si", 0.875, 0.875, 0.1354], ["Si", 0.9978, 0.0032, 0.0928], ["Si", 0.2535, 0.2488, 0.0914], ["Si", 0.0005, 0.5039, 0.0902], ["Si", 0.2558, 0.7397, 0.0906], ["Si", 0.497, 0.0044, 0.0894], ["Si", 0.7474, 0.2512, 0.0896], ["Si", 0.5014, 0.499, 0.0873], ["Si", 0.7476, 0.7486, 0.088], ["Si", 0.1365, 0.3825, 0.0487], ["Si", 0.3758, 0.1336, 0.0434], ["Si", 0.1265, 0.8733, 0.0541], ["Si", 0.3707, 0.6171, 0.038], ["Si", 0.619, 0.3659, 0.0419], ["Si", 0.8806, 0.129, 0.0457], ["Si", 0.6183, 0.8777, 0.0432], ["Si", 0.8766, 0.6225, 0.0417], ["Si", 0.001, 0.2741, 0.0066], ["Si", 0.2525, 0.9842, 0.0084], ["Si", 0.9911, 0.7796, 0.0069], ["Si", 0.2647, 0.4642, 0.9915], ["Si", 0.4786, 0.2586, 0.986], ["Si", 0.7758, 0.9812, 0.0043], ["Si", 0.4622, 0.7816, 0.9994], ["Si", 0.7784, 0.4638, 0.0011], ["O", 0.0036, 0.4244, 0.6945], ["O", 0.4313, 0.1376, 0.9528], ["B", 0.18, 0.5815, 0.6173], ["O", 0.3216, 0.0371, 0.8059], ["Si", 0.9013, 0.2859, 0.5398], ["Si", 0.8837, 0.1696, 0.8781], ["O", 0.6631, 0.4742, 0.8042], ["O", 0.9268, 0.2396, 0.8324], ["O", 0.7858, 0.6269, 0.7749], ["O", 0.2279, 0.4709, 0.6305], ["Si", 0.7308, 0.3562, 0.6098], ["Si", 0.7656, 0.9446, 0.9053], ["O", 0.5048, 0.0077, 0.7117], ["Si", 0.1257, 0.1292, 0.9318], ["Si", 0.102, 0.3809, 0.731], ["O", 0.5281, 0.1457, 0.7766], ["Si", 0.8699, 0.4777, 0.6834], ["O", 0.8769, 0.8729, 0.9993], ["O", 0.8067, 0.2716, 0.906], ["Si", 0.3095, 0.4217, 0.6712], ["O", 0.3254, 0.2731, 0.6725], ["O", 0.8091, 0.7833, 0.5018], ["Si", 0.2666, 0.304, 0.5502], ["O", 0.6338, 0.8868, 0.8945], ["Si", 0.4821, 0.8029, 0.8097], ["O", 0.1334, 0.1317, 0.4524], ["O", 0.5671, 0.731, 0.7756], ["O", 0.6216, 0.1366, 0.4676], ["O", 0.5489, 0.3435, 0.7299], ["Si", 0.4969, 0.6105, 0.6789], ["Si", 0.7501, 0.8348, 0.5483], ["O", 0.2437, 0.1418, 0.8985], ["O", 0.4567, 0.8091, 0.5587], ["O", 0.4468, 0.4764, 0.6648], ["O", 0.7815, 0.3892, 0.7152], ["O", 0.0707, 0.788, 0.8659], ["O", 0.6362, 0.4147, 0.5756], ["Si", 0.884, 0.7717, 0.6985], ["B", 0.1253, 0.695, 0.8419], ["O", 0.1859, 0.4986, 0.9453], ["O", 0.7419, 0.798, 0.7146], ["O", 0.9402, 0.8395, 0.655], ["B", 0.5723, 0.0928, 0.7329], ["O", 0.2244, 0.6909, 0.635], ["Si", 0.4633, 0.0614, 0.8189], ["O", 0.4662, 0.5777, 0.5708], ["O", 0.1875, 0.0088, 0.5477], ["O", 0.1684, 0.7636, 0.714], ["O", 0.1528, 0.9248, 0.7794], ["O", 0.646, 0.933, 0.5332], ["O", 0.3728, 0.3681, 0.9763], ["O", 0.4982, 0.7492, 0.9471], ["O", 0.404, 0.3458, 0.5647], ["O", 0.5788, 0.7463, 0.4844], ["O", 0.1823, 0.4249, 0.5417], ["Si", 0.5239, 0.8628, 0.5147], ["Si", 0.4709, 0.2958, 0.7711], ["B", 0.0762, 0.4718, 0.5587], ["O", 0.798, 0.0495, 0.8682], ["O", 0.8142, 0.282, 0.496], ["O", 0.8941, 0.3698, 0.9913], ["Si", 0.5074, 0.4461, 0.5516], ["O", 0.6205, 0.4065, 0.8775], ["B", 0.2715, 0.9283, 0.7923], ["O", 0.8762, 0.4797, 0.8233], ["O", 0.8167, 0.2613, 0.5834], ["O", 0.3973, 0.9419, 0.9008], ["O", 0.0296, 0.0377, 0.6117], ["O", 0.3537, 0.3667, 0.4529], ["O", 0.8377, 0.9068, 0.5817], ["Si", 0.106, 0.5215, 0.9007], ["O", 0.0633, 0.3996, 0.8728], ["O", 0.2924, 0.0587, 0.7093], ["Si", 0.3837, 0.092, 0.9063], ["O", 0.0877, 0.2443, 0.9628], ["O", 0.0556, 0.8248, 0.5715], ["O", 0.2, 0.2194, 0.5887], ["O", 0.4867, 0.3623, 0.8173], ["O", 0.3543, 0.8835, 0.9916], ["B", 0.7777, 0.5256, 0.8017], ["O", 0.4736, 0.7449, 0.8587], ["Si", 0.1216, 0.887, 0.5279], ["O", 0.8841, 0.6237, 0.6904], ["Si", 0.6699, 0.297, 0.7028], ["O", 0.1154, 0.6918, 0.7965], ["O", 0.6789, 0.7211, 0.5734], ["O", 0.7307, 0.4797, 0.9491], ["Si", 0.2801, 0.7519, 0.6804], ["O", 0.4685, 0.1396, 0.8633], ["O", 0.003, 0.1085, 0.9021], ["B", 0.3842, 0.9812, 0.6974], ["O", 0.9645, 0.4225, 0.5462], ["O", 0.5316, 0.4634, 0.4995], ["O", 0.4487, 0.9611, 0.4859], ["O", 0.6552, 0.2901, 0.6499], ["O", 0.2695, 0.2235, 0.5062], ["O", 0.108, 0.6238, 0.4617], ["Si", 0.1056, 0.1125, 0.5726], ["O", 0.2183, 0.7972, 0.5026], ["Si", 0.0976, 0.7972, 0.7592], ["Si", 0.9689, 0.9004, 0.6065], ["O", 0.9589, 0.8139, 0.7424], ["O", 0.0182, 0.9401, 0.4935], ["O", 0.5969, 0.279, 0.9507], ["O", 0.382, 0.6685, 0.7054], ["O", 0.0856, 0.5722, 0.5871], ["O", 0.3543, 0.8814, 0.673], ["O", 0.5258, 0.7034, 0.6386], ["O", 0.3335, 0.2605, 0.7595], ["O", 0.2299, 0.4525, 0.7166], ["Si", 0.2673, 0.2025, 0.7151], ["O", 0.3439, 0.824, 0.7898], ["O", 0.0046, 0.1792, 0.5404], ["O", 0.1248, 0.2342, 0.7213], ["O", 0.0644, 0.3939, 0.7823], ["O", 0.8623, 0.8305, 0.9049], ["O", 0.8193, 0.4578, 0.6336], ["Si", 0.6788, 0.6893, 0.7443], ["O", 0.7529, 0.0174, 0.952], ["O", 0.9798, 0.6019, 0.9082], ["O", 0.6173, 0.5937, 0.7093], ["O", 0.1836, 0.6012, 0.8637], ["O", 0.5434, 0.9401, 0.8128], ["O", 0.1656, 0.0197, 0.9651], ["B", 0.5936, 0.4146, 0.8348], ["Si", 0.9842, 0.3773, 0.8277], ["Si", 0.5334, 0.7028, 0.585], ["O", 0.0538, 0.7743, 0.9571], ["Si", 0.4992, 0.8309, 0.9027], ["O", 0.6739, 0.1505, 0.7184], ["Si", 0.9879, 0.7527, 0.9097], ["Si", 0.6906, 0.3572, 0.9216]]}, "definitions": "The barrier for holes is the channel's valence edge less the insulator's, and that for electrons is the insulator's conduction edge less the channel's. By our own rule, the glass's valence edge passes over one filled level for every 20 anions, which in oxides usually puts it 0.2 to 0.7 eV under the highest, and with nitrogen can put it further. Its conduction edge passes over up to as many empty levels that are spread over fewer than ten atoms.", "run_times": ["r²SCAN and HSE06 on the channel's crystal in our DFT code (8 atoms): 26 s on 16 vCPUs (Intel Xeon).", "melt, quench and vibrations of the glass with PET-MAD, 6 runs (116 atoms): 1,017 to 2,958 s each on 4 vCPUs (AMD EPYC, Intel Xeon).", "r²SCAN relaxation of the glass in our DFT code, 6 runs (116 atoms): 87 to 425 s each on 16 vCPUs (AMD EPYC, Intel Xeon).", "levels of the glass in our DFT code, once with HSE06 and twice with dielectric-dependent PBE0, 6 runs (116 atoms): 215 to 599 s each on 16 vCPUs (AMD EPYC, Intel Xeon).", "melt and quench of the insulator on the channel with PET-MAD, 10 runs (220 atoms): 550 to 1,357 s each on 16 vCPUs (AMD EPYC, Intel Xeon).", "r²SCAN relaxation of the stack in our DFT code, 10 runs (220 atoms): 122 to 231 s each on 16 vCPUs (Intel Xeon)."]}